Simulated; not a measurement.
{"material": "amorphous SiO₂/largely crystalline HfO₂ with an oxide layer of 75% Sc and 25% Ga", "family": "dipole layers between amorphous silica and largely crystalline hafnia", "design": {"dopant": "Ga", "codopant": "Sc", "share": 75}, "added_cations_1e14_per_cm2": {"Ga": 1.81, "Sc": 5.44}, "method": "Learned potentials made this structure. NEP89 quenched the two films, and PET-MAD relaxed them, and then, with every mass set to 25 u, melted the middle of the stack at 5000 K, held it at 3200 K for 4.5 ps, cooled it to 1400 K in 9 ps and then to 100 K, and relaxed it. r²SCAN at 500 eV (PAW, Γ point, dipole correction) then relaxed it for up to 12 steps, towards 0.12 eV/Å. Atoms tagged 0 stayed where the potentials put them, and those tagged 2 moved as one body. The undoped stacks' and crystalline oxides' values were calculated beforehand in the DFT code, with the same PAW files. A threshold shift is the vacuum step of a blank, which is the same stack with a layer of HfO₂, less this stack's.", "check_against_measurements": "This method missed its check: for six elements, differences between mean shifts were 0.32 V off, where 0.25 was allowed and predicting no change gives 0.44. That supports a large change's direction, and not its size. The other quantities are unchecked. No measured shift was compared for Ga. Measured with Sc alone, in other stacks: −0.05 V for a whole film of its oxide, with fixed charge taken out (Adachi et al., ECS Transactions 11(4), 157, 2007).", "limits": "There is no silicon channel, gate metal or fixed charge, and the layer was put at the interface by hand. The potentials have no explicit long-range electrostatics. PET-MAD's energies favour large dipoles more than r²SCAN's do, so it probably exaggerates differences between layers. The slab's free faces can set its gap. The melt's height is fixed by an assumed volume for each oxide, which the added thickness mostly repeats.", "note": "This is one small glass. Its step scatters from glass to glass by 0.6 to 1.2 V, depending on the layer, so only the mean of many is a prediction. A state's shares are as the DFT code divides it among the atoms, and another division would give other shares.", "zero_of_the_shifts": "The blank only adds HfO₂ to HfO₂, which should shift nothing, yet its vacuum step lies 0.26 ± 0.05 V from that of the stack with no layer, for an unknown cause. So the zero of these shifts is unsure by about that much, and those from the blank were mostly more negative than the measured ones. This layer's mean shift is negative from the blank and positive from the stack with no layer, so the calculation doesn't show which way it moves a threshold.", "threshold_shift_of_all_cells_V": {"mean": -0.206, "standard_error": 0.065, "cells": 125, "mean_from_the_stack_with_no_layer": 0.062}, "r2SCAN": {"vacuum_step_hafnia_less_silica_eV": -0.578, "slab_gap_eV": 3.786, "highest_filled_state_shares": {"Si": 0.0, "O": 0.95, "Hf": 0.05, "Sc": 0.0, "Ga": 0.0}, "lowest_empty_state_shares": {"Si": 0.0, "O": 0.27, "Hf": 0.11, "Sc": 0.62, "Ga": 0.0}, "threshold_shift_V": -0.043, "largest_force_left_eV_per_angstrom": 0.078, "dopants": {"Ga": {"effective_coordination_number": 3.92, "oxygen_bond_angstrom": 1.838, "share_of_its_oxygens_on_Si": 0.29, "share_of_its_oxygens_on_Hf": 0.57}, "Sc": {"effective_coordination_number": 4.62, "oxygen_bond_angstrom": 2.077, "share_of_its_oxygens_on_Si": 0.45, "share_of_its_oxygens_on_Hf": 0.5}}, "Si_O_Si_bridges": 42, "oxygens_on_one_Si": 12, "O_O_bonds": 0}, "structure_from_the_learned_potentials": {"cell_angstrom": [10.5, 10.5, 29.0], "elements": "Si O O Si Si O O O O Si O O O Si O Si O Si O O O O Si O Si Si Si Si O O Si O O O Si Si Si Si O O O O Si O O O Si O O O O O O O O Si O O O O O O O O O Si O Si O Si O Si O O O Hf O O Hf O Hf Hf Hf O O Hf Hf O Hf O O O Hf O Hf O O O O O Hf Hf O O Hf O Hf O O O O O O Hf Hf O O Hf O O O O O Hf O Hf O O O Hf O Hf O O O Hf Hf O O Hf O O O O O O Sc O Sc O O O Ga O O O O Ga Sc Sc Sc Sc O O", "tags": "01111010111010101101110001110011001101001000010100111111110111100010000121221121212121122221121111212221221111211112212212112222221221121211212111111111111111111111", "positions_angstrom": [[6.169, 8.598, 8.596], [8.897, 9.682, 12.141], [9.821, 3.153, 9.916], [8.815, 0.712, 11.626], [6.698, 4.174, 14.747], [3.147, 6.063, 6.837], [5.851, 6.142, 11.335], [7.966, 6.501, 6.094], [5.359, 8.217, 9.933], [8.054, 8.328, 12.282], [8.147, 4.818, 15.181], [3.481, 0.656, 8.257], [1.125, 1.056, 17.028], [1.668, 5.991, 7.527], [8.276, 7.437, 10.932], [1.436, 3.488, 6.228], [2.593, 9.816, 12.048], [3.008, 0.575, 12.982], [7.749, 8.847, 8.788], [3.449, 4.531, 14.224], [5.058, 1.191, 10.264], [1.593, 7.331, 11.587], [9.06, 3.06, 6.574], [9.16, 4.525, 7.218], [2.323, 1.757, 8.445], [9.366, 4.348, 10.914], [6.324, 4.644, 11.575], [0.825, 6.935, 10.245], [2.502, 4.258, 5.215], [5.231, 5.897, 5.437], [8.884, 7.911, 9.486], [7.746, 4.5, 10.773], [0.892, 1.212, 8.966], [1.892, 6.64, 9.007], [5.407, 7.669, 11.447], [10.274, 2.739, 13.326], [6.396, 6.218, 6.581], [2.558, 8.239, 12.526], [6.425, 4.864, 7.518], [9.197, 1.808, 7.607], [7.325, 10.355, 14.866], [5.918, 7.503, 7.437], [6.14, 3.351, 6.941], [2.119, 2.193, 6.892], [5.834, 2.175, 8.011], [3.004, 2.752, 9.609], [3.899, 4.96, 5.864], [4.04, 7.692, 12.235], [10.445, 3.09, 5.633], [4.702, 3.563, 6.192], [2.191, 8.136, 14.065], [3.463, 1.882, 12.137], [10.366, 5.625, 10.63], [1.264, 3.355, 13.173], [6.451, 8.616, 12.304], [4.128, 2.433, 10.774], [5.135, 3.664, 11.071], [9.024, 0.69, 10.012], [7.493, 2.953, 6.059], [9.472, 4.067, 12.58], [10.428, 8.27, 9.864], [7.418, 1.358, 12.069], [10.048, 1.503, 12.317], [9.209, 6.753, 8.425], [0.376, 6.528, 6.607], [5.028, 0.92, 8.675], [8.518, 7.605, 13.652], [9.854, 1.72, 9.09], [5.696, 10.062, 8.175], [9.309, 6.097, 6.977], [1.32, 4.409, 7.588], [1.853, 4.336, 14.304], [7.395, 10.136, 21.967], [7.958, 3.238, 17.262], [2.142, 2.401, 23.733], [5.646, 3.772, 22.258], [6.805, 1.214, 18.778], [1.302, 8.123, 17.707], [3.897, 6.356, 23.36], [1.857, 6.355, 19.713], [2.145, 3.771, 22.26], [5.426, 10.159, 18.676], [9.145, 9.022, 22.26], [5.647, 3.48, 20.11], [5.648, 5.21, 23.784], [7.61, 3.205, 19.331], [0.39, 7.996, 19.559], [7.394, 7.61, 21.776], [0.397, 6.357, 23.36], [0.392, 7.609, 21.776], [9.145, 7.652, 23.733], [5.602, 8.768, 20.199], [2.134, 10.022, 18.133], [5.647, 10.461, 23.783], [3.645, 4.233, 16.251], [2.265, 8.923, 20.112], [9.255, 4.041, 20.242], [0.254, 10.002, 18.966], [2.142, 7.651, 23.735], [2.638, 9.721, 16.128], [2.144, 9.021, 22.262], [7.397, 6.357, 23.36], [3.89, 7.609, 21.777], [7.408, 7.045, 17.067], [0.395, 1.108, 23.358], [0.395, 10.135, 21.97], [0.479, 4.783, 19.538], [5.378, 6.649, 18.904], [3.651, 0.722, 19.124], [10.428, 4.281, 17.699], [0.391, 2.359, 21.774], [1.754, 3.689, 15.828], [8.809, 0.309, 16.904], [8.678, 5.396, 17.212], [7.286, 7.379, 19.427], [9.145, 10.46, 23.784], [3.889, 2.359, 21.774], [5.364, 6.795, 16.792], [0.397, 4.886, 21.971], [2.146, 10.46, 23.784], [5.341, 0.253, 16.713], [5.643, 2.402, 23.729], [2.15, 3.643, 20.014], [3.644, 7.408, 19.664], [2.148, 5.209, 23.785], [3.896, 1.108, 23.358], [9.142, 2.402, 23.729], [3.896, 4.885, 21.97], [5.643, 7.652, 23.732], [9.146, 3.773, 22.258], [3.468, 6.03, 16.971], [7.396, 1.108, 23.356], [3.895, 10.135, 21.97], [9.313, 1.91, 19.002], [5.662, 4.966, 15.768], [5.645, 9.023, 22.259], [3.881, 2.682, 19.579], [7.391, 2.361, 21.773], [7.229, 9.138, 18.32], [8.801, 0.038, 18.886], [9.146, 5.211, 23.784], [8.963, 8.74, 20.129], [7.396, 4.888, 21.968], [4.22, 3.057, 17.698], [6.547, 4.483, 13.174], [4.382, 0.18, 13.863], [6.337, 0.895, 13.59], [0.965, 5.715, 14.319], [10.11, 2.385, 16.935], [9.704, 6.477, 18.933], [6.463, 2.554, 14.898], [1.824, 0.955, 13.974], [1.147, 0.143, 15.394], [7.49, 5.249, 18.864], [9.752, 6.771, 15.94], [9.833, 2.461, 14.849], [5.183, 8.132, 15.449], [4.361, 9.719, 15.5], [9.491, 5.895, 14.113], [1.208, 7.592, 15.716], [8.54, 8.9, 15.66], [7.072, 1.343, 16.519], [3.978, 8.738, 18.127], [10.449, 9.256, 15.325]]}, "structure_after_r2SCAN": {"cell_angstrom": [10.5, 10.5, 29.0], "elements": "Si O O Si Si O O O O Si O O O Si O Si O Si O O O O Si O Si Si Si Si O O Si O O O Si Si Si Si O O O O Si O O O Si O O O O O O O O Si O O O O O O O O O Si O Si O Si O Si O O O Hf O O Hf O Hf Hf Hf O O Hf Hf O Hf O O O Hf O Hf O O O O O Hf Hf O O Hf O Hf O O O O O O Hf Hf O O Hf O O O O O Hf O Hf O O O Hf O Hf O O O Hf Hf O O Hf O O O O O O Sc O Sc O O O Ga O O O O Ga Sc Sc Sc Sc O O", "tags": "01111010111010101101110001110011001101001000010100111111110111100010000121221121212121122221121111212221221111211112212212112222221221121211212111111111111111111111", "positions_angstrom": [[6.169, 8.598, 8.596], [8.94, 9.684, 12.138], [9.83, 3.161, 9.876], [8.878, 0.704, 11.591], [6.752, 4.078, 14.657], [3.147, 6.063, 6.837], [5.917, 6.173, 11.401], [7.966, 6.501, 6.094], [5.361, 8.195, 9.919], [8.076, 8.342, 12.266], [8.206, 4.691, 15.092], [3.481, 0.656, 8.257], [1.211, 0.902, 16.938], [1.668, 5.991, 7.527], [8.301, 7.447, 10.924], [1.436, 3.488, 6.228], [2.613, 9.848, 11.961], [3.069, 0.58, 12.918], [7.749, 8.847, 8.788], [3.516, 4.573, 14.071], [5.069, 1.204, 10.258], [1.592, 7.364, 11.559], [9.06, 3.06, 6.574], [9.16, 4.525, 7.218], [2.323, 1.757, 8.445], [9.385, 4.352, 10.877], [6.361, 4.653, 11.519], [0.825, 6.952, 10.229], [2.502, 4.258, 5.215], [5.231, 5.897, 5.437], [8.89, 7.92, 9.476], [7.774, 4.538, 10.701], [0.892, 1.212, 8.966], [1.892, 6.64, 9.007], [5.436, 7.688, 11.445], [10.348, 2.707, 13.245], [6.396, 6.218, 6.581], [2.576, 8.276, 12.463], [6.425, 4.864, 7.518], [9.197, 1.808, 7.607], [7.417, 10.308, 14.726], [5.918, 7.503, 7.437], [6.14, 3.351, 6.941], [2.119, 2.193, 6.892], [5.834, 2.175, 8.011], [3.014, 2.762, 9.589], [3.899, 4.96, 5.864], [4.055, 7.721, 12.193], [10.445, 3.09, 5.633], [4.702, 3.563, 6.192], [2.24, 8.173, 14.006], [3.539, 1.919, 12.127], [10.376, 5.638, 10.612], [1.316, 3.358, 13.045], [6.478, 8.675, 12.262], [4.156, 2.471, 10.744], [5.157, 3.721, 10.956], [9.039, 0.656, 9.974], [7.493, 2.953, 6.059], [9.496, 4.027, 12.521], [10.435, 8.288, 9.832], [7.501, 1.397, 12.012], [10.148, 1.483, 12.214], [9.209, 6.753, 8.425], [0.376, 6.528, 6.607], [5.028, 0.92, 8.675], [8.521, 7.583, 13.618], [9.854, 1.72, 9.09], [5.696, 10.062, 8.175], [9.309, 6.097, 6.977], [1.32, 4.409, 7.588], [1.929, 4.345, 14.165], [7.548, 9.883, 21.794], [8.039, 3.059, 17.16], [2.294, 2.148, 23.56], [5.798, 3.519, 22.084], [6.91, 1.009, 18.644], [1.477, 7.928, 17.545], [4.05, 6.103, 23.187], [1.983, 6.132, 19.568], [2.298, 3.518, 22.087], [5.567, 9.951, 18.506], [9.297, 8.769, 22.087], [5.769, 3.244, 19.946], [5.801, 4.957, 23.611], [7.733, 2.996, 19.231], [0.528, 7.776, 19.39], [7.546, 7.357, 21.603], [0.55, 6.104, 23.187], [0.545, 7.356, 21.603], [9.298, 7.399, 23.56], [5.788, 8.576, 20.022], [2.258, 9.85, 17.995], [5.8, 10.208, 23.61], [3.743, 4.137, 16.104], [2.422, 8.707, 19.922], [9.41, 3.81, 20.086], [0.361, 9.769, 18.776], [2.295, 7.398, 23.562], [2.794, 9.669, 16.032], [2.297, 8.768, 22.088], [7.55, 6.104, 23.186], [4.043, 7.356, 21.604], [7.439, 6.793, 17.033], [0.548, 0.855, 23.185], [0.548, 9.882, 21.797], [0.616, 4.556, 19.38], [5.501, 6.398, 18.838], [3.791, 0.496, 18.956], [10.521, 4.052, 17.561], [0.544, 2.106, 21.601], [1.853, 3.664, 15.666], [8.898, 0.201, 16.764], [8.774, 5.204, 17.128], [7.387, 7.17, 19.276], [9.298, 10.207, 23.61], [4.041, 2.106, 21.601], [5.413, 6.732, 16.704], [0.55, 4.633, 21.797], [2.299, 10.206, 23.611], [5.461, 0.102, 16.57], [5.795, 2.149, 23.556], [2.291, 3.414, 19.841], [3.75, 7.151, 19.489], [2.301, 4.956, 23.612], [4.048, 0.855, 23.185], [9.295, 2.149, 23.556], [4.048, 4.632, 21.797], [5.796, 7.399, 23.558], [9.298, 3.52, 22.085], [3.573, 5.878, 16.942], [7.549, 0.856, 23.183], [4.047, 9.882, 21.797], [9.416, 1.685, 18.887], [5.718, 4.885, 15.646], [5.797, 8.77, 22.086], [4.008, 2.464, 19.39], [7.543, 2.108, 21.6], [7.381, 8.946, 18.1], [8.918, -0.178, 18.74], [9.299, 4.958, 23.61], [9.095, 8.507, 19.959], [7.549, 4.635, 21.795], [4.287, 2.883, 17.513], [6.608, 4.376, 13.086], [4.444, 0.12, 13.754], [6.391, 0.834, 13.472], [0.996, 5.699, 14.194], [10.161, 2.174, 16.833], [9.875, 6.252, 18.76], [6.491, 2.466, 14.81], [1.901, 0.955, 13.929], [1.271, 0.012, 15.288], [7.644, 5.048, 18.806], [9.776, 6.67, 15.855], [9.903, 2.387, 14.75], [5.344, 8.02, 15.282], [4.482, 9.584, 15.344], [9.495, 5.845, 14.042], [1.219, 7.459, 15.588], [8.606, 8.877, 15.565], [7.142, 1.245, 16.401], [4.2, 8.46, 17.912], [10.528, 9.162, 15.24]]}, "run_times": ["melt and quench of 2 cells with the learned potential PET-MAD, 64 runs (164 atoms): 4,152 to 5,146 s each on 4 vCPUs (AMD EPYC).", "r²SCAN relaxation, 127 runs (164 atoms): 97 to 1,127 s each on 16 vCPUs (AMD EPYC, Intel Xeon).", "HSE06 single point, 4 runs (164 atoms): 407 to 981 s each on 16 vCPUs (AMD EPYC, Intel Xeon)."]}